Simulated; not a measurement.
{"formula": "Y3Mg3PtGe2", "space_group": "P-62m", "property": "optical response and colour of a metal", "method": {"name": "r²SCAN", "program": "dft", "known_error": "In our tests on 21 metals, its reflectance near 633 nm missed the measured one by 4 percentage points in the median, but by 19 to 28 in copper, TiN and AuAl₂, and in an earlier test by 38 in VN."}, "notes": ["The spectrum is that of independent particles, without local fields or spin–orbit coupling. The free electrons' damping isn't calculated, but taken as 0.1 eV. The transitions between bands are smeared by 0.1 eV, and their lifetimes, which would smooth peaks and dips, are left out.", "A reflectance is a flat surface's at normal incidence, and the colour is that of its mirror reflection in daylight. They and ε are means over polarisations. The film is free-standing and has that mean ε, and the sunlight is AM1.5G. The sphere is far smaller than the wavelength, and a value for a range is a mean over photon energy. The dip is the lowest clear local minimum from 390 to 750 nm, and its place is only rough.", "The lowest plasmon is taken as the first energy at which ε₁ rises through zero with an ε₂ under 2, or under 5 if that zero is sharp. The strongest peak of energy loss can lie far higher. Over 8 eV ε₁ often grazes zero, so the plasmon can be many eV wide, and another zero could have counted. Its energy hasn't been tested against measurement."], "values": {"unscreened_plasma_energy_of_free_electrons_eV": 2.37, "least_unscreened_plasma_energy_over_polarisations_eV": 1.75, "polarisation_of_plasmon_and_onset": "along c", "lowest_plasmon_eV": 14.24, "interband_onset_eV": null, "reflectance_percent": {"450 nm": 52, "550 nm": 44, "633 nm": 52, "650 nm": 52}, "permittivity_at_633_nm": {"ε1": 2.2, "ε2": 22}, "dip_in_reflectance": {"wavelength_nm": 520, "reflectance_percent": 42}, "interband_ε2": {"0.5 eV": 23, "0.75 eV": 24, "1 eV": 28, "1.25 eV": 18, "1.5 eV": 18, "2 eV": 20, "3 eV": 14, "5 eV": 7.3}, "colour_CIELAB": {"L*": 73, "a*": 8, "b*": -5, "C*": 10}, "sunlight_absorbed_by_an_opaque_piece_percent": 50, "daylight_through_a_10_nm_film_percent": 29, "width_of_hyperbolic_range_eV": 0.0, "absorption_of_a_small_sphere_in_water_um2_per_um3": {"400 to 700 nm": 14, "700 to 1350 nm": 5.3}, "mean_interband_ε2_from_800_to_2500_nm": 23}, "structure": {"cell": {"a": 7.262, "c": 4.262}, "sites": [["Y", "3f", 0.4133, 0, 0], ["Mg", "3g", 0.7614, 0, 0.5], ["Pt", "1a", 0, 0, 0], ["Ge", "2d", "1/3", "2/3", 0.5]], "relaxed_in": "r²SCAN", "starting_structure": "a guess, made by putting other elements into another crystal's structure, and relaxing or resizing it with learned potentials"}, "ground_state": {"method": "r²SCAN", "program": "dft", "energy_above_hull_meV_per_atom": 0, "magnetic_order": "none"}, "notes_on_the_results": {"notes": ["The free electrons' plasma energy is 2.37 eV (1.7 across c and 3.3 along c). The plasmon is given for light polarised along c, where the crystal conducts best. That polarisation's ε₁ first rises through zero at 0.76 eV, but with an ε₂ of 22 that is too damped to count as a plasmon. The lowest zero that is sharp, or has little loss, is the plasmon at 14.24 eV.", "Up to 8 eV, the mean ε₂ of the transitions between bands has local peaks of 30 at 0.9 eV, 23 at 1.9 eV, 19 at 2.7 eV and 12 at 4.6 eV. For light polarised along c, the ε₂ of the transitions between bands is already over 1 at 0.3 eV, the lowest energy that is looked at, so no onset is given. A clear window, in which it stays under 1 just above the plasmon, is looked for only where the plasmon lies under 5 eV.", "At 633 nm, by axis, ε is 2.5 + 27i across c and 1.7 + 12i along c. Depending on the polarisation, it reflects 57% across c and 42% along c, a contrast of 15 points.", "Between 0.5 and 5 eV, a small sphere of it in water absorbs with its most prominent peak at 4.12 eV, where its cross-section for each volume is 47 μm² per μm³ and ε is −0.65 + 8.1i. By 5 eV that cross-section has risen further, to 71. The sphere's plasmon needs ε₁ near −3.5 and a small ε₂.", "From 2.68 eV to 3.15 eV, ε₁ is negative for one polarisation and positive for another, and that is the widest of several such stretches. But to count as hyperbolic it has to be larger in size than ε₂ in both, and no such range is 0.05 eV wide. Within that stretch it comes nearest at 2.99 eV, where ε is −4.2 + 13i across c and 5.5 + 16i along c."]}, "run_times": {"this_property": ["r²SCAN single point with independent-particle optics (9 atoms, 360 k-points, 76 empty bands): 16 min on 4 vCPUs (AMD EPYC)."]}}